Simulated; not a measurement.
{"formula": "ZnP2S6", "space_group": "C2/c", "property": "point defect", "of": {"defect": "interstitial Zn"}, "method": {"name": "DD-RSH-CAM supercell at one k-point, with the atoms held where r²SCAN left them after a search in PBEsol, and corrected for its size", "program": "VASP 6.6.1, with our DFT code for the band gap and the permittivities, and pydefect 0.10.1 for the correction"}, "notes": ["Charges from +2 to 0 were calculated, in a supercell of 54 atoms whose images lie 11.2 Å apart. There, at one mean-value k-point, away from Γ, VASP relaxed seven defect structures with PBEsol, and then, with r²SCAN, the best at each charge that the defect held. A relaxation stops, often at its first step in the second functional, once it is predicted to gain under 4 meV more in the first or 8 meV in the second, and that gain is counted. One that runs out of steps may have up to 50 meV left. The size correction (after Kumagai and Oba) uses a static permittivity of 7.5 to 10.8 by axis.", "Only its likeliest places were calculated, so a lower one may have been missed. Only the nearest neighbours are listed, so longer bonds may be left out.", "The remaining notes are on the crystal's structure and ground state.", "The gap in r²SCAN is typically 20 to 30% too narrow, by our tests."], "caution": "Some of these results are doubtful; see the notes after them.", "structure": {"cell": {"a": 12.508, "b": 12.54, "c": 5.671, "beta": 116.63}, "sites": [["Zn", "4e", 0, 0.2132, 0.25], ["P", "8f", 0.219, 0.4152, 0.3005], ["S", "8f", 0.1067, 0.0864, 0.5923], ["S", "8f", 0.1299, 0.2854, 0.1034], ["S", "8f", 0.1515, 0.44, 0.5793]], "relaxed_in": "r²SCAN", "starting_structure": "a calculated one from the Alexandria database"}, "values": {"host_band_gap_eV": 3.6, "stable_charges": [2, 0], "further_charges_may_be_stable": true, "transition_levels": [{"charges": "+2/0", "above_valence_band_eV": 1.95, "below_conduction_band_eV": 1.65}]}, "ground_state": {"method": "r²SCAN", "program": "our DFT code", "energy_above_hull_meV_per_atom": 45, "magnetic_order": "none"}, "notes_on_the_results": {"notes": ["VASP then ran DD-RSH-CAM on three of the defect's structures and on the perfect cell, with the atoms held. Those are the states that were stable in r²SCAN or might become so, and the hybrid hasn't tested any other charge. The valence-band top is the perfect cell's highest level, moved by r²SCAN's step from its k-point to the true top, and the gap of 3.6 eV is DD-RSH-CAM's by our DFT code. DD-RSH-CAM's share of exact exchange falls from 100% at short range to 18% at long range, which is the inverse of the crystal's electronic permittivity, and is half way between at 0.4 Å.", "As the Fermi level rises through the gap, the defect's charge goes from +2 to 0. (+2/0) lies 1.95 eV above the valence-band top and 1.65 eV below the conduction-band bottom. It takes more than one electron at once (negative U), and there the charge +1 lies 0.22 eV higher. No negative state was found to be stable in the gap.", "Counting from the valence-band top, the study from r²SCAN's energies, in HSE06's gap of 3.0 eV, has (+2/0) at 1.57 eV. That puts (+2/0) 1.48 eV below HSE06's conduction-band bottom.", "At a charge of +2, it has 4 S at 2.32 Å. At a charge of 0, it has 4 S at 2.22 to 2.35 Å, and one S atom has moved 1.0 Å off its site.", "No run was made at a negative charge, since the search stops where PBEsol shows no level of the defect's own for more electrons, so such a state isn't ruled out."], "on_the_method": {"known_error": "This sort of defect wasn't checked systematically, but donors' levels deeper than 0.1 eV were 0.4 eV from measured ones on average, and anion vacancies' 0.2 eV."}}, "run_times": {"this_property": ["Our DFT code, r²SCAN DFPT permittivity and Born charges with their ground state (18 atoms, 45 k-points, further k-points of its own for the field's response): 20 s on 16 vCPUs (AMD EPYC).", "Our DFT code, RPA@r²SCAN dielectric matrix at one q-point with its ground state (18 atoms, 2 k-points, 1,659 empty bands, 150 eV screening cutoff): 56 s on 16 vCPUs (Intel Xeon).", "Our DFT code, DD-RSH-CAM single point (18 atoms, 24 k-points): 2.6 min on 16 vCPUs (Intel Xeon).", "Our DFT code, DD-RSH-CAM's screened stand-in single point with band energies (18 atoms, 24 k-points, bands at 3 k-points): 3.3 min on 16 vCPUs (Intel Xeon).", "Our DFT code, r²SCAN single point (18 atoms, 24 k-points): 16 s on 4 vCPUs (Intel Xeon).", "Our DFT code, HSE06 single point with band energies (18 atoms, 24 k-points, bands at 3 k-points): 69 s on 16 vCPUs (AMD EPYC).", "Our DFT code, r²SCAN single point with band energies (18 atoms, 45 k-points, bands at 4 k-points): 18 s on 4 vCPUs (Intel Xeon).", "Our DFT code, r²SCAN DFPT Γ-point phonons, permittivity and Born charges with their ground state (18 atoms, 45 k-points, further k-points of its own for the field's response): 35 s on 16 vCPUs (AMD EPYC).", "pydefect, finite-size charge corrections, 9 runs: 2 s each on 4 vCPUs (AMD EPYC), summing to 18 s.", "Its runs, timed or not, include those on the perfect crystal, and the semilocal search for the defect's structures."]}}